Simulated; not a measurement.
{"formula": "Zn4Si2O7(OH)2·H2O", "space_group": "Imm2", "property": "relaxed structure and ground state", "method": {"name": "optB88-vdW", "program": "VASP 6.6.1", "in_general": "The crystal is relaxed with density functional theory in VASP, a plane-wave PAW code, using optB88-vdW, a nonlocal van der Waals functional, with spin. DFT starts from a learned potential's guess (PET-MAD or PET-OMat) where that lies near the starting structure, and from the starting structure too where the guess goes far. A few collinear magnetic orders are tried wherever a moment survives, and the relaxation keeps the starting symmetry unless such an order lowers it. All this is at 0 K, for perfectly ordered crystals, without zero-point energy, spin–orbit coupling or a Hubbard U. VASP gives the energies, forces and stresses, and our own optimiser moves the atoms and the cell, with the stress corrected for the finite cutoff."}, "notes": ["Its formula, as written here, counts as 2 formula units."], "values": {"volume_Å3_per_atom": 11.72, "density_g_per_cm3": 3.41, "formation_energy_eV_per_atom": -1.843, "band_gap_eV": 3.22, "least_direct_gap_eV": 3.39, "magnetic_order": "none"}, "structure": {"cell": {"a": 8.472, "b": 10.793, "c": 5.128}, "sites": [["Zn", "8e", 0.2036, 0.1618, 0], ["H", "4c", 0.3791, 0, 0.1758], ["H", "4c", 0.4107, 0, 0.6491], ["Si", "4d", 0, 0.1462, 0.507], ["O", "2a", 0, 0, 0.5963], ["O", "2b", 0, 0.5, 0.0273], ["O", "4c", 0.307, 0, 0.0269], ["O", "4d", 0, 0.1647, 0.191], ["O", "8e", 0.1606, 0.2055, 0.6343]], "relaxed_in": "optB88-vdW", "starting_structure": "a measured one from the Crystallography Open Database", "before_relaxation": {"space_group": "Imm2", "cell": {"a": 8.367, "b": 10.73, "c": 5.115}, "sites": [["Zn", "8e", 0.2047, 0.1613, 0], ["H", "4c", 0.374, 0, 0.1904], ["H", "4c", 0.4256, 0, 0.6432], ["Si", "4d", 0, 0.1465, 0.5076], ["O", "2a", 0, 0, 0.5912], ["O", "2b", 0, 0.5, 0.0195], ["O", "4c", 0.305, 0, 0.041], ["O", "4d", 0, 0.1669, 0.1938], ["O", "8e", 0.1602, 0.2055, 0.6362]]}}, "measured": ["Measured at an unlisted temperature: a = 8.367 Å, b = 10.730 Å and c = 5.115 Å (Zeitschrift für Kristallographie, 1977; COD 9008269). The relaxed volume is 2.1% larger. In the measured cell, the relaxed fractional coordinates put every atom but H within 0.07 Å of its measured place, and every H within 0.14 Å. A measured place of H is often rough, above all where it was found with X-rays, which hardly see H and put it too near the atom that it is bonded to."], "notes_on_the_results": {"notes": ["Relaxed Zn₄Si₂O₇(OH)₂·H₂O (its formula unit is taken as Zn₂H₂SiO₅): space group Imm2, 20 atoms in the primitive cell, 11.72 Å³ per atom, 3.41 g/cm³", "Neighbours: Zn has 4 O (2 at 1.96, 1 at 1.97 and 1 at 1.98 Å) [ZnO₄ tetrahedron, angles 106 to 112°]. H1 and H2 have 1 O at 0.98 Å, and face 1 O at 2.07 to 2.13 Å (O–H···O 154 to 171°). Si has 4 O (1 at 1.63 and 3 at 1.64 Å) [SiO₄ tetrahedron, angles 105 to 113°]. O1 has 2 Si at 1.64 Å (148° apart). O2 has 2 H at 0.98 Å (101° apart). O3 has 1 H at 0.98 Å and 2 Zn at 1.96 Å (Zn–O–Zn 126°). O4 and O5 have 1 Si at 1.63 to 1.64 Å and 2 Zn at 1.96 to 1.98 Å. The shortest Zn–Si distance is 3.06 Å, Si–Si 3.16 Å and Zn–Zn 3.29 Å.", "Formation energy: −1.843 eV per atom, from hcp Zn (space group P6_3/mmc), H₂ molecules, Si (space group Fd-3m) and O₂ molecules.", "Magnetism: no moments survive from a start with parallel spins.", "Band gap (optB88-vdW): 3.22 eV, indirect, from a point near k = (0, 0.83, 0.42) to Γ. The least direct gap is 3.39 eV, at Γ. Here k is in the reciprocal axes of the conventional cell."]}, "run_times": {"this_calculation": ["VASP, optB88-vdW single point (20 atoms, 24 k-points, spin-polarised, light settings): 50 s on 32 vCPUs (AMD EPYC).", "The learned potential PET-OMat, finite-difference Hessian to precondition DFT's relaxation, 2 runs (20 atoms): 10 to 15 s each on 4 vCPUs (AMD EPYC).", "VASP, optB88-vdW relaxation, 2 runs (20 atoms): 3.3 min (96 k-points, 3 steps) and 3.6 min (24 k-points, 4 steps) on 32 vCPUs (AMD EPYC).", "VASP, optB88-vdW single point with band energies (20 atoms, 45 k-points, bands at 69 k-points): 1.9 min on 32 vCPUs (AMD EPYC).", "Together these used 5.1 vCPU-hours."]}}